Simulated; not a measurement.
{"formula": "NaLiPbF6", "space_group": "P-31c", "property": "electric field gradients and quadrupole couplings", "method": {"name": "r²SCAN", "program": "dft", "known_error": "In our tests on 74 crystals, 83 quadrupole couplings of various elements lay typically 10% from the measured ones, and within 25% four times in five, though small ones can be far off."}, "notes": ["The gradients are for atoms at rest. Vzz is the tensor's principal value of largest size. A coupling is the size of eQVzz/h, for the isotope's tabulated quadrupole moment Q (Stone, IAEA, INDC(NDS)-0833, 2021).", "Spin–orbit coupling is left out, which can move the gradients at and beside Pb. In our tests it moved some heavy elements' by next to nothing, and Bi's in Bi₂Se₃ by over half.", "We haven't compared a gradient at Pb with measurement, so the known error doesn't cover it.", "The remaining notes are on the crystal's structure and ground state.", "The gap of a halide in r²SCAN is typically 25 to 35% too narrow, by our tests."], "values": {"sites": {"Na": {"Vzz_1e21_V_per_m2": 0.026, "asymmetry": 0.0, "Vzz_axis": "along c", "isotope": "23Na", "quadrupole_coupling_size_MHz": 0.065, "highest_NQR_line_MHz": 0.032}, "Li": {"Vzz_1e21_V_per_m2": -0.045, "asymmetry": 0.0, "isotope": "7Li", "quadrupole_coupling_size_MHz": 0.043, "highest_NQR_line_MHz": 0.022}, "Pb": {"Vzz_1e21_V_per_m2": 11.2, "asymmetry": 0.0}, "F": {"Vzz_1e21_V_per_m2": 12.9, "asymmetry": 0.23}}}, "structure": {"cell": {"a": 5.356, "c": 9.72}, "sites": [["Na", "2b", 0, 0, 0], ["Li", "2c", "1/3", "2/3", 0.25], ["Pb", "2d", "2/3", "1/3", 0.25], ["F", "12i", 0.0068, 0.3579, 0.1363]], "relaxed_in": "r²SCAN", "starting_structure": "a calculated one from the Alexandria database"}, "ground_state": {"method": "r²SCAN", "program": "dft", "energy_above_hull_meV_per_atom": 22, "magnetic_order": "none"}, "run_times": {"this_property": ["r²SCAN single point with electric field gradients (18 atoms, 196 k-points): 9 s on 4 vCPUs (Intel Xeon)."]}}